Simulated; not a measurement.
{"formula": "ZrTiO4", "space_group": "Cmmm", "property": "refractive index and optical absorption", "method": {"name": "r²SCAN by independent particles, moved to HSE06's gap, without excitons, local fields, phonons or spin–orbit coupling", "program": "dft", "known_error": "In our tests on 54 crystals with direct gaps over 1.2 eV, it missed the refractive index measured below the gap by 3% on average, while Abbe numbers were about a quarter too high, and absorption near the edge was often only half the measured."}, "notes": ["The onsets share the error of HSE06's gap. In our tests on 25 oxides of early transition metals to which it gave 2 to 4 eV, HSE06 missed the measured gap, mostly an edge of absorption, by 0.4 eV on average, and was usually too wide.", "The remaining notes are on the crystal's structure and ground state.", "The gap in r²SCAN is typically 20 to 30% too narrow, by our tests."], "values": {"refractive_index_at_long_wavelengths": 2.25, "electronic_permittivity": 5.05, "refractive_index_at_589_nm": 2.33, "refractive_index_at_589_nm_by_polarisation": {"along a": 2.31, "along b": 2.24, "along c": 2.43}, "birefringence_at_long_wavelengths": 0.174, "birefringence_at_589_nm": 0.189, "abbe_number": 22, "onset_of_direct_absorption_at_1_per_μm_eV": 4.37, "onset_above_band_gap_eV": 0.68, "onset_of_direct_absorption_at_10_per_μm_eV": 4.66, "direct_absorption_at_589_nm_per_μm": 0, "efficiency_of_an_ideal_solar_cell_0.5_μm_thick_by_direct_absorption_percent": 0.0}, "measured": ["Measured on ZrTiO4 (Pbcn): refractive index 2.2 (film, at 500 nm)."], "structure": {"cell": {"a": 6.648, "b": 6.724, "c": 3.119}, "sites": [["Zr", "2a", 0, 0, 0], ["Ti", "2c", 0.5, 0, 0.5], ["O", "4h", 0.2059, 0, 0.5], ["O", "4i", 0, 0.3143, 0]], "relaxed_in": "r²SCAN", "starting_structure": "a calculated one from the Alexandria database"}, "ground_state": {"method": "r²SCAN", "program": "dft", "energy_above_hull_meV_per_atom": 79, "magnetic_order": "none"}, "notes_on_the_results": {"notes": ["Every transition is moved up by 1.21 eV, which makes the least direct gap 3.88 eV, as in HSE06. The band gap in HSE06 is 3.68 eV, and without phonons nothing is absorbed between the two.", "The transition across r²SCAN's least direct gap, at Γ, is forbidden or nearly so: its Kane energy 2|p|²/m is under 0.01 eV. The first transition at that point whose mean Kane energy is 1 eV or more lies 0.81 eV higher.", "Direct absorption that is under 1 per μm, but can still matter in a thick piece, begins at the least direct gap of 3.88 eV.", "Some polarisation reaches 1 per μm at 4.33 eV, and at 4.54 eV all of them do, a spread of 0.20 eV. By axis, it is first reached at 4.54 eV along a, 4.33 eV along b and 4.36 eV along c.", "Up to 11 eV, the mean ε₂, smoothed by 0.1 eV, has peaks of 8.4 at 5.4 eV and 6.8 at 7.7 eV.", "The remaining notes are on the crystal's structure and ground state.", "Another structure of this formula, one from Alexandria in space group P2/c, lies 74 meV per atom below the crystal."]}, "run_times": {"this_property": ["HSE06 single point with band energies (6 atoms, 128 k-points, bands at 1 k-point): 7 s on 16 vCPUs (AMD EPYC).", "r²SCAN single point with independent-particle optics (6 atoms, 216 k-points, 51 bands, k·p interpolation between the k-points): 16 s on 4 vCPUs (AMD EPYC).", "r²SCAN single point with independent-particle optics (6 atoms, 216 k-points, 1 k-point for the optics, 20 empty bands): 5 s on 4 vCPUs (AMD EPYC).", "Together these used 3.3 vCPU-minutes."]}}